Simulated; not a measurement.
{"formula": "Ca3NpO6", "space_group": "R-3", "property": "orbital make-up of the electronic states", "method": {"name": "r²SCAN+U (U = 1 eV on Np), with Löwdin's projections of the states", "program": "dft", "known_error": "We haven't tested it with a U on an f shell, and without a U another choice of orbitals often changes a share by 10 to 60% of itself, and typically moves a centre by 0.1 eV, or by 0.3 for an early metal's d and 0.7 for a metal's p."}, "notes": ["The DFT code projects the states on free atoms' orbitals, made orthogonal by Löwdin's method, and our own script averages over energy, so counts and shares are approximate.", "A shell's centre is the mean energy of the middle 80% of its filled states, over all its element's atoms, and its marks are the means around their 10% and 90% points. Its count includes its share of the bonds, so a formally empty shell has one too.", "What a shell has below the lowest energy that is counted, as in the 2s bands of N, O and F, is left out, so its count can be short.", "Energies are from the valence-band top, and states are counted down to −12 eV. A shell may have gaps between its marks, so its centre is a mean and needn't be a level. Weight in a distant band can pull a mark far out, and the centre too.", "The U lowers the filled states of the shell that it acts on and raises the empty ones, so these figures depend on its size.", "In reality the 5f states of Np are much changed by spin–orbit coupling and by correlation, which are left out, so their figures are only a rough guide.", "The shares of the highest filled and the lowest empty state are means over any states that are degenerate with them. Those within 0.3 eV can differ, since a flatter band nearby can outweigh that state.", "The rest of the states lies in shells that aren't named, such as most elements' outer s, or in no orbital, as between the atoms. Most metals' empty p shells aren't projected on, so their neighbours' counts and shares take in part of that weight.", "The empty d shell of Ca is projected on for the shares, and not for the counts.", "The d shells of Ca and Np are wide enough to take in part of the neighbours' states, so their weight in the filled states can be too high.", "The remaining notes are on the crystal's structure and ground state.", "The ground state's moments on neptunium are the spins alone, without the orbital moments that spin–orbit coupling brings. The real moments on neptunium, and their order, may be quite different, or they may vanish.", "With spin–orbit coupling a gap in r²SCAN+U is usually too narrow, so it needn't be nearer the real one than the gap without.", "r²SCAN+U can choose the wrong magnetic order, or give one to a crystal that really has none."], "caution": "The crystal's structure or ground state is in some doubt; see the notes after the results.", "structure": {"cell": {"a": 9.594, "c": 11.343}, "sites": [["Ca", "18f", 0.0391, 0.2676, 0.21], ["Np", "3a", 0, 0, 0], ["Np", "3b", 0, 0, 0.5], ["O", "18f", 0.0263, 0.181, 0.8875], ["O", "18f", 0.0294, 0.1979, 0.4052]], "relaxed_in": "r²SCAN+U (U = 1 eV on Np)", "starting_structure": "a calculated one from the Alexandria database"}, "values": {"filled_shells": {"Np 6d": {"electrons_per_atom": 1.7, "centre_eV": -2.91, "lower_mark_eV": -3.3, "upper_mark_eV": -2.3}, "Np 5f": {"electrons_per_atom": 3.5, "centre_eV": -1.17, "lower_mark_eV": -2.3, "upper_mark_eV": 0.0}, "O 2p": {"electrons_per_atom": 4.9, "centre_eV": -1.72, "lower_mark_eV": -3.1, "upper_mark_eV": -0.5}}, "shares_within_0.3_eV_of_the_valence_band_top_percent": {"Np 5f": 50, "O 2p": 43, "Ca 3d": 2, "the rest": 5}, "shares_within_0.3_eV_of_the_conduction_band_bottom_percent": {"Np 5f": 85, "O 2p": 11, "Ca 3d": 2, "the rest": 2}, "shares_of_the_highest_filled_state_percent": {"Np 5f": 86, "O 2p": 12, "Ca 3d": 1, "the rest": 2}, "shares_of_the_lowest_empty_state_percent": {"Np 5f": 87, "O 2p": 8, "Ca 3d": 3, "the rest": 1}}, "ground_state": {"method": "r²SCAN+U", "program": "dft", "energy_above_hull_meV_per_atom": 0, "magnetic_order": "ferrimagnetic", "kind_of_order_is_decided_in_this_method": false}, "notes_on_the_results": {"notes": ["The remaining notes are on the crystal's structure and ground state.", "The magnetic order is undecided, since the lowest states are too close to rank with confidence. Its opposed Np moments are equal, as in an antiferromagnet, and it counts as ferrimagnetic only because no symmetry relates their sites.", "The electrons with a U may settle in several states, and this is the lowest that a search found in this cell."]}, "run_times": {"this_property": ["r²SCAN+U single point with density of states, 2 runs (20 atoms, 4×4×4 k-mesh, 9×9×9 k-mesh for the density of states, spin-polarised): 73 s to 2.0 min each on 16 vCPUs (Intel Xeon).", "Of these, the runs added for the analysis of the shells (methods run: r²SCAN+U) used 19 vCPU-minutes.", "Of these, the runs added for the analysis of the band edges (methods run: r²SCAN+U) used 33 vCPU-minutes.", "A calculation may also rest on runs that weren't added for it."]}}